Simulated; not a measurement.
{"formula": "AgCuPtF6", "space_group": "P4_2nm", "property": "effective masses", "method": {"name": "r²SCAN without spin–orbit coupling or phonons, as the bare bands' conductivity masses, averaged over each edge's carriers at 300 K", "program": "The DFT code and BoltzTraP2 26.3.1"}, "notes": ["A carrier's mass is the harmonic mean over directions.", "The distance to the next band is the least at one k-point, among the states within 0.1 eV of the edge.", "Spin–orbit coupling on its heavy atoms can change the masses markedly.", "Coordinates of k are in the reciprocal axes of the conventional cell.", "The remaining notes are on the crystal's structure and ground state.", "r²SCAN puts Cu's and Ag's filled d levels too high, so such a compound's gap is typically 1 to 2 eV too narrow, and can close."], "caution": "Some of these results are doubtful; see the notes after them.", "values": {"electron_mass_mₑ": 1.5, "electron_masses_by_direction_mₑ": {"in the ab plane": 1.1, "along c": 24}, "electron_density_of_states_mass_mₑ": 2.2, "effective_density_of_conduction_states_at_300_K_per_cm3": 8.4e+19, "conduction_bottom_at": "A", "distance_to_the_next_conduction_band_eV": 0.0, "hole_mass_mₑ": 10, "hole_masses_by_direction_mₑ": {"in the ab plane": 7.7, "along c": 37}, "hole_density_of_states_mass_mₑ": 24, "effective_density_of_valence_states_at_300_K_per_cm3": 2.9e+21, "valence_top_at": "near k = (0.22, 0.15, 0)", "distance_to_the_next_valence_band_eV": 0.0}, "structure": {"cell": {"a": 4.989, "c": 9.993}, "sites": [["Ag", "2a", 0, 0, 0], ["Cu", "2a", 0, 0, 0.3258], ["Pt", "2a", 0, 0, 0.6675], ["F", "4c", 0.1749, 0.1749, 0.5103], ["F", "4c", 0.2057, 0.2057, 0.8068], ["F", "4c", 0.217, 0.217, 0.1819]], "relaxed_in": "r²SCAN", "starting_structure": "a calculated one from the Alexandria database"}, "ground_state": {"method": "r²SCAN", "program": "dft", "energy_above_hull_meV_per_atom": 119, "magnetic_order": "none"}, "notes_on_the_results": {"notes": ["HSE06 puts the valence top near k = (0.25, 0.25, 0), so the holes' masses may differ from these.", "The gap of these bands, 0.59 eV, is well under HSE06's with spin–orbit coupling, 1.36, so their edges may be other states than the real ones, or have other shapes."], "on_the_method": {"known_error": "We have no test on bands as narrow as its holes', whose masses depend strongly on the functional, and whose real carriers often hop as small polarons."}}, "run_times": {"this_property": ["r²SCAN single point with band energies, 3 runs (18 atoms, 100 k-points): from 17 s (bands at 1 k-point) to 38 s (bands at 31 k-points) on 4 vCPUs (AMD EPYC), summing to 80 s.", "r²SCAN single point with band energies, 4 runs (18 atoms, 100 k-points): from 18 s (bands at 183 k-points) to 47 s (bands at 320 k-points) on 16 vCPUs (AMD EPYC), summing to 2.2 min.", "BoltzTraP2, band interpolation and Boltzmann transport (18 atoms, 8 bands, 449 irreducible k-points): 14 s on 4 vCPUs (AMD EPYC).", "Together these used 41 vCPU-minutes."]}}